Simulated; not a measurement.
{"formula": "CdSnSbP", "space_group": "Cc", "property": "Seebeck coefficient against doping and temperature", "of": {"carriers": "holes"}, "method": {"name": "Boltzmann equation at a constant relaxation time, on HSE06's bands with spin–orbit coupling, as our own script fitted them to its levels and r²SCAN's", "program": "The DFT code and BoltzTraP2 26.3.1", "known_error": "In our tests on 16 doped crystals with gaps under 1 eV in r²SCAN, it missed 66 measured coefficients by 20 μV/K in the median, and nine in ten by under 70."}, "notes": ["BoltzTraP2 interpolated the bands from 351 k-points that symmetry leaves distinct, and misses further points near the edges by about 2 meV.", "The undoped values hang on the gap, and the coefficient above all on the assumption that electrons and holes have the same relaxation time. At 300 and 600 K they hold only for a perfect crystal, since a real one's defects can outnumber so few carriers. At 300 K the coefficient can be tens of μV/K off, since the sums count no state over 18 kT from the Fermi level.", "Each mass is that of one parabolic band with as many holes and the same conductivity or Seebeck coefficient. Those are of the holes alone, and count the undoped crystal's own among them.", "The values without an axis are for grains of all orientations side by side. In so low a symmetry the axes are the conductivity's principal ones, which are found anew at each doping and temperature.", "While one sign of carrier conducts, the coefficient depends on how the relaxation time changes with energy, and not on its length. The second set of values has scattering in proportion to the density of states, which in doped crystals missed measurements by more, nearly always falling short, and sometimes had the wrong sign.", "Doping only moves the Fermi level in the static crystal's bands, which is crude at 10²¹ per cm³. Phonon drag and polarons are left out, and whether the crystal can be so doped or so heated isn't calculated."], "caution": "Some of these results are doubtful; see the notes after them.", "values": {"net_doping_per_cm3": [1e+18, 1e+19, 1e+20, 1e+21], "seebeck_coefficient_microvolt_per_K": {"300 K": [341, 181, 91, 35], "600 K": [501, 316, 167, 69], "900 K": [272, 397, 227, 98]}, "seebeck_coefficient_with_scattering_by_density_of_states_microvolt_per_K": {"300 K": [232, 71, 27, 5], "600 K": [325, 180, 63, 13], "900 K": [-342, 172, 106, 24]}, "seebeck_coefficient_by_axis_microvolt_per_K": {"best conducting": {"300 K": [328, 167, 85, 34], "600 K": [486, 301, 158, 66], "900 K": [319, 386, 218, 94]}, "second": {"300 K": [367, 207, 97, 32], "600 K": [520, 333, 171, 65], "900 K": [251, 403, 228, 95]}, "third": {"300 K": [360, 200, 102, 39], "600 K": [521, 337, 184, 77], "900 K": [198, 416, 246, 108]}}, "conductivity_over_relaxation_time_1e18_per_ohm_m_s": {"300 K": [0.1, 0.87, 6.2, 46], "600 K": [0.072, 0.69, 5.9, 44], "900 K": [0.09, 0.59, 5.4, 42]}, "conductivity_over_relaxation_time_by_axis_1e18_per_ohm_m_s": {"best conducting": {"300 K": [0.2, 1.6, 9.8, 65], "600 K": [0.12, 1.1, 9.1, 63], "900 K": [0.13, 0.92, 8.2, 59]}, "second": {"300 K": [0.066, 0.61, 5.5, 39], "600 K": [0.056, 0.55, 5.1, 37], "900 K": [0.077, 0.49, 4.6, 35]}, "third": {"300 K": [0.047, 0.42, 3.5, 33], "600 K": [0.039, 0.38, 3.5, 32], "900 K": [0.061, 0.36, 3.4, 31]}}, "undoped_seebeck_coefficient_microvolt_per_K": {"300 K": -605, "600 K": -337, "900 K": -229}, "undoped_seebeck_coefficient_with_scattering_by_density_of_states_microvolt_per_K": {"300 K": -940, "600 K": -479, "900 K": -312}, "undoped_seebeck_coefficient_by_axis_microvolt_per_K": {"best conducting": {"300 K": -417, "600 K": -271, "900 K": -190}, "second": {"300 K": -723, "600 K": -365, "900 K": -245}, "third": {"300 K": -786, "600 K": -408, "900 K": -270}}, "undoped_conductivity_over_relaxation_time_1e18_per_ohm_m_s": {"300 K": 1.3e-05, "600 K": 0.0093, "900 K": 0.11}, "undoped_conductivity_over_relaxation_time_by_axis_1e18_per_ohm_m_s": {"best conducting": {"300 K": 1.7e-05, "600 K": 0.012, "900 K": 0.14}, "second": {"300 K": 1.1e-05, "600 K": 0.0083, "900 K": 0.1}, "third": {"300 K": 1e-05, "600 K": 0.0077, "900 K": 0.092}}, "undoped_carriers_of_each_sign_per_cm3": {"300 K": 23000000000000.0, "600 K": 2e+16, "900 K": 2.9e+17}, "fermi_level_below_the_valence_band_top_eV": {"300 K": [-0.03, 0.04, 0.16, 0.42], "600 K": [-0.15, -0.03, 0.13, 0.4], "900 K": [-0.3, -0.12, 0.08, 0.38]}, "conductivity_mass_in_electron_masses": {"300 K": [0.27, 0.32, 0.45, 0.62], "600 K": [0.39, 0.41, 0.48, 0.64], "900 K": [0.47, 0.48, 0.52, 0.68]}, "seebeck_mass_in_electron_masses": {"300 K": [0.3, 0.38, 0.7, 1.2], "600 K": [0.54, 0.58, 0.77, 1.2], "900 K": [0.74, 0.76, 0.87, 1.2]}, "highest_power_factor_over_relaxation_time_1e10_W_per_m_K2_s": {"300 K": 6.0, "600 K": 21, "900 K": 40}, "doping_at_that_power_factor_per_cm3": {"300 K": 4e+20, "600 K": 6e+20, "900 K": 7e+20}, "seebeck_coefficient_at_that_power_factor_microvolt_per_K": {"300 K": 53, "600 K": 87, "900 K": 116}, "with_a_coefficient_of_at_least_100_microvolt_per_K": {"highest_power_factor_over_relaxation_time_1e10_W_per_m_K2_s": {"300 K": 4.9, "600 K": 21}, "doping_at_that_power_factor_per_cm3": {"300 K": 7e+19, "600 K": 4e+20}, "seebeck_coefficient_at_that_power_factor_microvolt_per_K": {"300 K": 101, "600 K": 100}}, "gap_of_these_bands_eV": 0.56}, "structure": {"cell": {"a": 8.801, "b": 8.81, "c": 7.432, "beta": 125.24}, "sites": [["Cd", "4a", 0, 0.1485, 0], ["Sn", "4a", 0.0355, 0.3877, 0.5012], ["Sb", "4a", 0.1457, 0.121, 0.7504], ["P", "4a", 0.1446, 0.3806, 0.251]], "relaxed_in": "r²SCAN+rVV10", "starting_structure": "a calculated one from the Open Quantum Materials Database"}, "ground_state": {"method": "r²SCAN+rVV10", "program": "dft", "energy_above_hull_meV_per_atom": 20, "magnetic_order": "none"}, "notes_on_the_results": {"notes": ["The bands are r²SCAN's, corrected by a fit to HSE06's own levels at 42 k-points. Near the edges the fit misses a point that is left out of it by about 2 meV, on average.", "The bands have a gap of 0.56 eV, against a gap of 0.25 eV in r²SCAN with spin–orbit coupling. HSE06 was made self-consistent on a thin k-mesh, which can widen a narrow gap by about 0.05 eV.", "Within 0.3 eV of their top, the valence bands have maxima at Γ (one valley) and at Γ (one valley, 0.15 eV lower).", "The undoped crystal's own electrons and holes change the coefficient by 10 μV/K or more up to 10¹⁸ per cm³ at 900 K, and the second set's often at heavier doping and lower temperature too. Those values hang on the gap, and on giving electrons and holes the same relaxation time.", "The highest power factor is sought among the dopings of 10¹⁷ to 10²¹ per cm³ that give the coefficient the carriers' own sign, and leave the Fermi level within 0.5 eV of the gap. At 300 and 600 K its coefficient is under 100 μV/K in size, so the carriers' own conduction of heat would leave a poor thermoelectric.", "The remaining notes are on the crystal's structure and ground state.", "In r²SCAN+rVV10, a gap as narrow as this crystal's is often half the real one, or less."]}, "run_times": {"this_property": ["r²SCAN single point, 2 runs (8 atoms): 9 s (36 k-points) and 16 s (180 k-points) on 4 vCPUs (Intel Xeon 6975P-C).", "r²SCAN single point with band energies, 4 runs (8 atoms, 100 k-points): from 8 s (bands at 1 k-point) to 52 s (bands at 177 k-points) on 4 vCPUs, summing to 89 s.", "r²SCAN+SOC single point with band energies, 7 runs (8 atoms, 75 k-points): from 20 s (bands at 8 k-points) to 57 s (bands at 92 k-points) on 16 vCPUs (AMD EPYC), summing to 4.3 min.", "Gaussian-process model of a hybrid's correction to the bands, 3 runs: 2 s each on 4 vCPUs (AMD EPYC), summing to 6 s.", "HSE06+SOC single point with band energies, 2 runs (8 atoms, 16 k-points, light settings): 4.4 min (bands at 15 k-points) and 4.9 min (bands at 19 k-points) on 16 vCPUs (AMD EPYC).", "BoltzTraP2, band interpolation and Boltzmann transport (8 atoms, 10 bands, 351 irreducible k-points): 21 s on 4 vCPUs (AMD EPYC).", "BoltzTraP2, band interpolation and search for valleys (8 atoms, 10 bands, 351 irreducible k-points): 17 s on 4 vCPUs (AMD EPYC).", "Together these used 3.8 vCPU-hours."]}}